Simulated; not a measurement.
{"formula": "Y4Ta2Si3C3", "space_group": "C2/c", "property": "plasma frequency and Fermi velocity", "method": {"name": "r²SCAN", "program": "The DFT code and BoltzTraP2 26.3.1", "known_error": "In our tests on 28 metals, its plasma frequencies missed the measured ones by 13% in the median and were mostly too high, most of all in the magnets Fe and FeSn, at 1.7 and 2.6 times the measured."}, "notes": ["BoltzTraP2 interpolated the bands from 985 irreducible k-points. The sums over the Fermi surface are at 300 K, without spin–orbit coupling. The plasma frequency is Drude's, unscreened. All electrons are taken to have one mean free path λ, which isn't calculated. Correlations that make electrons heavier are left out."], "values": {"plasma_frequency_eV": 2.58, "rms_fermi_velocity_1e5_m_per_s": 3.46, "resistivity_times_mean_free_path_1e-16_ohm_m2": 26.9, "lowest_plasma_frequency_eV": 1.38, "highest_plasma_frequency_eV": 3.19, "resistivity_times_mean_free_path_along_best_axis_1e-16_ohm_m2": 18.1, "resistivity_times_mean_free_path_along_worst_axis_1e-16_ohm_m2": 92.8}, "structure": {"cell": {"a": 10.295, "b": 5.988, "c": 14.087, "beta": 104.82}, "sites": [["Y", "8f", 0.1193, 0.0737, 0.1052], ["Y", "8f", 0.2083, 0.0896, 0.3949], ["Ta", "8f", 0.0624, 0.4112, 0.9234], ["Si", "4e", 0, 0.8225, 0.25], ["Si", "8f", 0.1192, 0.4679, 0.2479], ["C", "4c", 0.25, 0.25, 0], ["C", "8f", 0.0747, 0.2764, 0.5003]], "relaxed_in": "r²SCAN", "starting_structure": "a calculated one from the Open Quantum Materials Database"}, "ground_state": {"method": "r²SCAN", "program": "dft", "energy_above_hull_meV_per_atom": 95, "magnetic_order": "none"}, "notes_on_the_results": {"notes": ["The plasma frequency is 3.19 eV along a, 2.81 along b and 1.38 normal to the ab plane, with a root mean square of 2.58. On their own k-mesh, these sums have 0.37 states per eV and atom at the Fermi level.", "The resistivity times λ is 18.1 × 10⁻¹⁶ Ω m² along a, 22.0 along b and 92.8 normal to the ab plane, with a harmonic mean of 26.9."]}, "run_times": {"this_property": ["r²SCAN single point with band energies, 7 runs (24 atoms, 120 k-points): from 20 s (bands at 57 k-points) to 2.5 min (bands at 392 k-points) on 16 vCPUs, summing to 7.0 min.", "BoltzTraP2, band interpolation and Boltzmann transport, 4 runs (24 atoms, 8 bands): from 2 s (57 irreducible k-points) to 6 s (985 irreducible k-points) on 4 vCPUs (AMD EPYC), summing to 15 s.", "Together these used 1.9 vCPU-hours."]}}